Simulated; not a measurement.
{"formula": "Ti4TaIn", "space_group": "C2/m", "property": "orbital make-up of the electronic states", "method": {"name": "r²SCAN, with Löwdin's projections of the states", "program": "our DFT code", "known_error": "In our tests on 61 crystals, our DFT code and VASP agreed within 0.05 eV on a centre and 1 point on a share nine times in ten, but another choice of orbitals often changes a share by 10 to 60% of itself, and typically moves a centre by 0.1 eV, or by 0.3 for an early metal's d and 0.7 for a metal's p."}, "notes": ["Our DFT code projects the states on free atoms' orbitals, made orthogonal by Löwdin's method, and our own script averages over energy, so counts and shares are approximate.", "A shell's centre is the mean energy of the middle 80% of its filled states, over all its element's atoms, and its marks are the means around their 10% and 90% points. Its count includes its share of the bonds, so a formally empty shell has one too.", "Energies are from the Fermi level, and states are counted down to −17 eV. A shell may have gaps between its marks, so its centre is a mean and needn't be a level. Weight in a distant band can pull a mark far out, and the centre too.", "Densities of states are of both spins, and are converged to about 5%, except beside narrow peaks and in dips. Those at the Fermi level are averaged over about 0.1 eV, so beside a steep edge they take in its tail.", "The rest of the states lies in shells that aren't named, such as most elements' outer s, or in no orbital, as between the atoms. Most metals' empty p shells aren't projected on, so their neighbours' counts and shares take in part of that weight.", "These states are calculated without spin–orbit coupling, which would split In 5p and Ta 5d.", "The remaining notes are on the crystal's structure and ground state.", "r²SCAN can give a metal moments that are too large, or that the real one lacks, and can choose the wrong order."], "caution": "The crystal's structure or ground state is in some doubt; see the notes after the results.", "values": {"filled_shells": {"Ti 3d": {"electrons_per_atom": 2.9, "centre_eV": -1.11, "lower_mark_eV": -2.8, "upper_mark_eV": -0.2}, "Ta 5d": {"electrons_per_atom": 4.2, "centre_eV": -1.49, "lower_mark_eV": -3.0, "upper_mark_eV": -0.4}, "In 5s": {"electrons_per_atom": 1.2, "centre_eV": -6.19, "lower_mark_eV": -7.6, "upper_mark_eV": -3.2}, "In 5p": {"electrons_per_atom": 2.7, "centre_eV": -2.43, "lower_mark_eV": -4.8, "upper_mark_eV": -0.5}}, "states_at_the_fermi_level_per_eV_per_atom": 1.02, "mean_states_per_eV_per_atom_in_ranges_from_the_fermi_level": {"−1.5 to 0 eV": 1.33, "−0.3 to 0 eV": 1.33, "0 to 0.3 eV": 0.95, "0 to 1.5 eV": 0.97}, "shares_at_the_fermi_level_percent": {"Ti 3d": 66, "Ta 5d": 14, "In 5p": 7, "In 5s": 1, "the rest": 12}, "states_at_the_fermi_level_per_eV_per_atom_of_its_element": {"Ti 3d": 1.01, "Ta 5d": 0.87, "In 5s": 0.032, "In 5p": 0.41}}, "structure": {"cell": {"a": 9.935, "b": 3.591, "c": 6.387, "beta": 109.18}, "sites": [["Ti", "4i", 0.3299, 0, 0.1551], ["Ti", "4i", 0.3309, 0, 0.6746], ["Ta", "2a", 0, 0, 0], ["In", "2c", 0, 0, 0.5]], "relaxed_in": "r²SCAN", "starting_structure": "a calculated one from the Alexandria database"}, "ground_state": {"method": "r²SCAN", "program": "our DFT code", "energy_above_hull_meV_per_atom": 50, "magnetic_order": "antiferromagnetic"}, "notes_on_the_results": {"notes": ["Within 1.5 eV of the Fermi level the density of states, per eV and atom and averaged over about 0.1 eV, is highest (1.63) at −0.35 eV. It stays above half of that from −1.38 to +0.38 eV. Within 1.5 eV of the Fermi level it is lowest (0.60) at +0.55 eV.", "The remaining notes are on the crystal's structure and ground state.", "In its magnetic order, a distortion strains the crystal by up to 0.3%, which is averaged out in the structure that is given."]}, "run_times": {"this_property": ["Our DFT code, r²SCAN single point with density of states (12 atoms, 288 k-points, 1,540-point k-mesh for the density of states, spin-polarised): 2.6 min on 16 vCPUs (AMD EPYC)."]}}